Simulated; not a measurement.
{"formula": "La3PS2", "space_group": "Immm", "property": "band gap", "method": {"name": "HSE06, without phonons or spin–orbit coupling", "program": "dft", "known_error": "In our tests HSE06 closed several narrow gaps, of up to 0.3 eV, and an optical one of 0.75 eV. A zero can also be false where the real crystal has a lower symmetry."}, "notes": ["The calculation keeps the crystal's symmetry, so it could miss a gap that needs orbitals or charges to order, or atoms to pair."], "values": {"band_gap_eV": 0.0}, "structure": {"cell": {"a": 4.194, "b": 5.924, "c": 12.578}, "sites": [["La", "2a", 0, 0, 0], ["La", "4i", 0, 0, 0.3362], ["P", "2d", 0.5, 0, 0.5], ["S", "4j", 0.5, 0, 0.1667]], "relaxed_in": "r²SCAN+rVV10", "starting_structure": "a calculated one from the Alexandria database"}, "ground_state": {"method": "r²SCAN+rVV10", "program": "dft", "energy_above_hull_meV_per_atom": 0, "band_gap_eV": 0.0, "magnetic_order": "none"}, "run_times": {"this_property": ["HSE06 single point with band energies (6 atoms, 135 k-points, bands at 8 k-points): 2.1 min on 16 vCPUs (AMD EPYC)."]}}